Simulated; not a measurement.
{"formula": "Mg2Ni9P3", "space_group": "C2/c", "property": "electric field gradients and quadrupole couplings", "method": {"name": "r²SCAN", "program": "our DFT code", "known_error": "In our tests on 74 crystals, 83 quadrupole couplings of various elements lay typically 10% from the measured ones, and within 25% four times in five, though small ones can be far off."}, "notes": ["The gradients are for atoms at rest. Vzz is the tensor's principal value of largest size. A coupling is the size of eQVzz/h, for the isotope's tabulated quadrupole moment Q (Stone, IAEA, INDC(NDS)-0833, 2021). A site's number counts its element's sites in the structure's order."], "caution": "Some of these results are doubtful; see the notes after them.", "structure": {"cell": {"a": 11.833, "b": 6.649, "c": 9.028, "beta": 115.9}, "sites": [["Mg", "8f", 0.1743, 0.0817, 0.247], ["Ni", "4e", 0, 0.3466, 0.25], ["Ni", "8f", 0.0561, 0.0676, 0.9176], ["Ni", "8f", 0.0982, 0.4083, 0.0417], ["Ni", "8f", 0.1044, 0.3204, 0.7494], ["Ni", "8f", 0.2287, 0.4129, 0.4321], ["P", "4c", 0.25, 0.25, 0], ["P", "8f", 0.0896, 0.2438, 0.5078]], "relaxed_in": "r²SCAN", "starting_structure": "a calculated one from the Alexandria database"}, "values": {"sites": {"Mg": {"Vzz_1e21_V_per_m2": -0.52, "asymmetry": 0.91, "Vzz_axis": "at 27° to its shortest bond (to Ni)", "isotope": "25Mg", "quadrupole_coupling_size_MHz": 2.51, "highest_NQR_line_MHz": 0.673}, "Ni1": {"Vzz_1e21_V_per_m2": -4.19, "asymmetry": 0.78, "isotope": "61Ni", "quadrupole_coupling_size_MHz": 16.4, "highest_NQR_line_MHz": 9.0}, "Ni2": {"Vzz_1e21_V_per_m2": -2.96, "asymmetry": 0.52, "isotope": "61Ni", "quadrupole_coupling_size_MHz": 11.6, "highest_NQR_line_MHz": 6.05}, "Ni3": {"Vzz_1e21_V_per_m2": -1.86, "asymmetry": 0.42, "isotope": "61Ni", "quadrupole_coupling_size_MHz": 7.28, "highest_NQR_line_MHz": 3.75}, "Ni4": {"Vzz_1e21_V_per_m2": 4.01, "asymmetry": 0.83, "isotope": "61Ni", "quadrupole_coupling_size_MHz": 15.7, "highest_NQR_line_MHz": 8.71}, "Ni5": {"Vzz_1e21_V_per_m2": -2.83, "asymmetry": 0.07, "isotope": "61Ni", "quadrupole_coupling_size_MHz": 11.1, "highest_NQR_line_MHz": 5.55}, "P1": {"Vzz_1e21_V_per_m2": -3.1, "asymmetry": 0.91}, "P2": {"Vzz_1e21_V_per_m2": 2.16, "asymmetry": 0.72}}}, "ground_state": {"method": "r²SCAN", "program": "our DFT code", "energy_above_hull_meV_per_atom": 31, "magnetic_order": "none"}, "notes_on_the_results": {"notes": ["The gradient at Ni1, Ni2, Ni3, Ni4 and Ni5 is less sure than the known error says. In our repeats of gradients over 0.3 × 10²¹ V/m² that passed our other checks, our DFT code's and VASP's sizes differed by over a quarter at 17 of 48 sites of Ni and 12 of 44 of Ir, against 4% of all others.", "At Ni1, Ni2, Ni3, Ni4, Ni5, P1 and P2, a coarser mesh of k-points may change the gradient by up to a quarter, or by 0.04 × 10²¹ V/m² where it is small.", "Where the asymmetry is near 1, Vzz's sign and axis say little."]}, "run_times": {"this_property": ["Our DFT code, r²SCAN single point with electric field gradients, 2 runs (28 atoms): 34 s (320 k-points) and 71 s (192 k-points) on 16 vCPUs."]}}